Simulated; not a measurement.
{"formula": "Pr2PtO4", "space_group": "Cmce", "property": "effective masses", "method": {"name": "r²SCAN without spin–orbit coupling or phonons, as the bare bands' conductivity masses, averaged over each edge's carriers at 300 K", "program": "Our DFT code and BoltzTraP2 26.3.1"}, "notes": ["A carrier's mass is the harmonic mean over directions.", "The distance to the next band is the least at one k-point, among the states within 0.1 eV of the edge.", "Spin–orbit coupling on its heavy atoms can change the masses markedly.", "Real 4f levels, which are left out, can lie within the gap, and then take the place of a band edge.", "Values are capped at 50 mₑ. A heavier mass is only rough, and the interpolation's noise can make it far too light.", "Coordinates of k are in the reciprocal axes of the conventional cell.", "The remaining notes are on the crystal's structure and ground state.", "Pr is calculated as trivalent, with its 4f electrons held in the core, so their moment and levels are left out. Its PAW file is pslibrary's, regenerated with an added f projector that was set by agreement with VASP.", "Pr's filled 4f level can really lie above the anions' bands, and narrow the gap greatly.", "With spin–orbit coupling a gap in r²SCAN is usually too narrow, so it needn't be nearer the real one than the gap without.", "The ground state's values with spin–orbit coupling are our DFT code's without it, plus the changes that VASP finds in r²SCAN, since our DFT code can't add it with our PAW files that hold 4f electrons in the core."], "caution": "Some of these results are doubtful; see the notes after them.", "values": {"electron_mass_mₑ": 2.0, "electron_masses_by_direction_mₑ": {"along b": 1.4, "along c": 1.4, "along a": "over 50"}, "electron_density_of_states_mass_mₑ": 4.7, "effective_density_of_conduction_states_at_300_K_per_cm3": 2.5e+20, "conduction_bottom_at": "zone-boundary point k = (1, 0, 0)", "distance_to_the_next_conduction_band_eV": 2.04, "hole_mass_mₑ": 1.7, "hole_masses_by_direction_mₑ": {"along c": 1.1, "along b": 1.1, "along a": "over 50"}, "hole_density_of_states_mass_mₑ": 15, "effective_density_of_valence_states_at_300_K_per_cm3": 1.4e+21, "valence_top_at": "near k = (0.89, 0.4, 0.4)", "distance_to_the_next_valence_band_eV": 0.0}, "structure": {"cell": {"a": 12.948, "b": 5.692, "c": 5.688}, "sites": [["Pr", "8d", 0.3445, 0, 0], ["Pt", "4a", 0, 0, 0], ["O", "8e", 0.25, 0.2413, 0.25], ["O", "8f", 0, 0.1901, 0.69]], "relaxed_in": "r²SCAN", "starting_structure": "a calculated one from the Alexandria database"}, "ground_state": {"method": "r²SCAN", "program": "our DFT code", "energy_above_hull_meV_per_atom": 11, "magnetic_order_without_4f_moments": "none"}, "notes_on_the_results": {"notes": ["The conduction band comes within 0.02 eV of its bottom at Γ too.", "Electrons, whose edge lies at the zone-boundary point k = (1, 0, 0): 1.35 mₑ along b, 1.36 along c and over 1100 along a, with a harmonic mean of 2.03. Their band comes within 0.02 eV of that edge at Γ, where the gap counts as direct. Their density-of-states mass, with all bands and valleys, is 4.68 mₑ. At the edge's own wavevector, the next band lies 2.05 eV higher. Among the states within 0.1 eV of the edge, that vertical distance falls to about 2.04 eV.", "The valence band comes within 0.02 eV of its top at Γ too.", "Holes, whose edge lies at a point near k = (0.89, 0.4, 0.4): 1.10 mₑ along c, 1.13 along b and 58 along a, with a harmonic mean of 1.66. Their band comes within 0.02 eV of that edge at Γ, where the gap counts as direct. Their density-of-states mass, with all bands and valleys, is 14.9 mₑ. At the edge's own wavevector, the next band lies 0.15 eV lower. Among the states within 0.1 eV of the edge, that vertical distance falls to zero.", "The gap of these bands, 0.88 eV, is well under HSE06's with spin–orbit coupling, 1.88, so their edges may be other states than the real ones, or have other shapes.", "The remaining notes are on the crystal's structure and ground state.", "The ground state's band edges weren't searched for again with spin–orbit coupling, so its gap with that may be too wide.", "In our tests on compounds of Rh, Ir, Pd, Pt or Au with oxygen or a halogen, so narrow a gap in r²SCAN was typically 45 to 65% narrower than HSE06's, which may itself be too wide."], "on_the_method": {"known_error": "These bands' gap is far from HSE06's, which our tests don't cover, and a light band's mass can then be off by a factor of two or more."}}, "run_times": {"this_property": ["Our DFT code, r²SCAN single point with band energies, 6 runs (14 atoms, 120 k-points): from 7 s (bands at 58 k-points) to 19 s (bands at 320 k-points) on 16 vCPUs (Intel Xeon), summing to 82 s.", "Our DFT code, r²SCAN single point with band energies (14 atoms, 120 k-points, bands at 2 k-points): 28 s on 4 vCPUs (Intel Xeon).", "BoltzTraP2, band interpolation and Boltzmann transport (14 atoms, 3 bands, 822 irreducible k-points): 22 s on 4 vCPUs (Intel Xeon).", "Together these used 25 vCPU-minutes."]}}